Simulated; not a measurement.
{"formula": "Hf5Ti2In5", "space_group": "C2/m", "property": "altermagnetism and spin splitting", "method": {"name": "r²SCAN", "program": "dft", "known_error": "Its classing of a given order agreed with a second analysis for all 137 antiferromagnets in our tests, so it is as sure as the calculated order and structure."}, "notes": ["The values leave out spin–orbit coupling."], "caution": "The crystal's structure or ground state is in some doubt; see the notes after the results.", "structure": {"cell": {"a": 15.337, "b": 3.268, "c": 11.095, "beta": 114.76}, "sites": [["Hf", "2a", 0, 0, 0], ["Hf", "4i", 0.1735, 0, 0.5179], ["Hf", "4i", 0.2201, 0, 0.2253], ["Ti", "4i", 0.1087, 0, 0.7372], ["In", "2d", 0, 0.5, 0.5], ["In", "4i", 0.3403, 0, 0.0294], ["In", "4i", 0.4387, 0, 0.7397]], "relaxed_in": "r²SCAN", "starting_structure": "a calculated one from the Alexandria database"}, "values": {"is_altermagnet": false, "largest_spin_moment_within_a_sphere_μB": 0.57}, "ground_state": {"method": "r²SCAN", "program": "dft", "energy_above_hull_meV_per_atom": 51, "magnetic_order": "antiferromagnetic"}, "notes_on_the_results": {"notes": ["In the calculated order, spins are opposed in all of the Ti–Ti pairs at 3.27 Å. The real crystal's pattern can be another.", "It isn't an altermagnet, since a translation takes one spin's atoms to the other's, which makes the two spins' bands the same at every k-point. None of the orders that were searched is one.", "The remaining notes are on the crystal's structure and ground state.", "Only some starts reach its moments, and DFT often gives such a metal moments that the real one lacks, so this one's may not be real."]}}